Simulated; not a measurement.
{"formula": "C12H12CdN12", "space_group": "P-1", "property": "effective masses", "method": {"name": "r²SCAN+rVV10 without spin–orbit coupling or phonons, as the bare bands' conductivity masses, averaged over each edge's carriers at 300 K", "program": "The DFT code and BoltzTraP2 26.3.1"}, "notes": ["A carrier's mass is the harmonic mean over directions.", "The distance to the next band is the least at one k-point, among the states within 0.1 eV of the edge.", "A density-of-states mass gives the effective density of states at 300 K, and can lie under the conductivity mass where a band isn't parabolic.", "Values are capped at 50 mₑ. A heavier mass is only rough, and the interpolation's noise can make it far too light.", "Coordinates of k are in the reciprocal axes of the conventional cell.", "The remaining notes are on the crystal's structure and ground state.", "The gap in r²SCAN+rVV10 is typically 20 to 30% too narrow, by our tests."], "caution": "Some of these results are doubtful; see the notes after them.", "structure": {"cell": {"a": 6.346, "b": 7.591, "c": 9.673, "alpha": 104.85, "beta": 96.82, "gamma": 112.52}, "sites": [["Cd", "1a", 0, 0, 0], ["C", "2i", 0.0894, 0.9549, 0.6599], ["C", "2i", 0.2603, 0.7325, 0.141], ["C", "2i", 0.2631, 0.8249, 0.7725], ["C", "2i", 0.3451, 0.4634, 0.1319], ["C", "2i", 0.4006, 0.5253, 0.5219], ["C", "2i", 0.4911, 0.7524, 0.5893], ["N", "2i", 0.1165, 0.9112, 0.7866], ["N", "2i", 0.1872, 0.836, 0.1018], ["N", "2i", 0.2082, 0.8986, 0.5689], ["N", "2i", 0.3521, 0.3076, 0.0841], ["N", "2i", 0.3186, 0.8164, 0.643], ["N", "2i", 0.3483, 0.6341, 0.2], ["H", "2i", 0.0172, 0.9699, 0.3645], ["H", "2i", 0.2549, 0.4684, 0.4252], ["H", "2i", 0.3357, 0.7742, 0.8527], ["H", "2i", 0.3327, 0.4517, 0.6012], ["H", "2i", 0.3612, 0.1899, 0.3159], ["H", "2i", 0.4522, 0.172, 0.4903]], "relaxed_in": "r²SCAN+rVV10", "starting_structure": "a measured one from the Crystallography Open Database"}, "values": {"electron_mass_mₑ": 3.9, "electron_masses_by_direction_mₑ": {"at 6° from a": 2.3, "at 6° from c": 3.7, "at 7° from the normal to the ac plane": 13}, "electron_mass_within_layers_mₑ": 4.4, "electron_density_of_states_mass_mₑ": 3.9, "effective_density_of_conduction_states_at_300_K_per_cm3": 2e+20, "conduction_bottom_at": "Γ", "distance_to_the_next_conduction_band_eV": 0.09, "hole_mass_mₑ": 22, "hole_masses_by_direction_mₑ": {"at 2° from b": 8.8, "at 18° from c": "over 50", "at 12° from the normal to the bc plane": "over 50"}, "hole_mass_within_layers_mₑ": 16, "hole_density_of_states_mass_mₑ": 13, "effective_density_of_valence_states_at_300_K_per_cm3": 1.2e+21, "valence_top_at": "zone-boundary point k = (0, 0.5, −0.5)", "distance_to_the_next_valence_band_eV": 0.02}, "ground_state": {"method": "r²SCAN+rVV10", "program": "dft", "energy_above_hull_meV_per_atom": 231, "magnetic_order": "none"}, "notes_on_the_results": {"notes": ["Holes, whose edge lies at the zone-boundary point k = (0, 0.5, −0.5): 8.83 mₑ at 2° from b, 69 at 18° from c and 110 at 12° from the normal to the bc plane, with a harmonic mean of 22.0. Within the layers the mass runs from 8.84 mₑ at 2° from b to 71 along [10−1], with a harmonic mean of 15.7, or 15.0 with the heavier counted as 50. Their density-of-states mass, with all bands and valleys, is 13.3 mₑ. At the edge's own wavevector, the next band lies 0.29 eV lower. Among the states within 0.1 eV of the edge, that vertical distance falls to about 0.02 eV.", "The remaining notes are on the crystal's structure and ground state.", "Its volume ends 6% smaller than in the measured structure from which it began. The calculation leaves out thermal and zero-point expansion."], "on_the_method": {"known_error": "We have no test on bands as narrow as its electrons' and holes', whose masses depend strongly on the functional, and whose real carriers often hop as small polarons."}}, "run_times": {"this_property": ["r²SCAN+rVV10 single point with band energies, 4 runs (37 atoms, 36 k-points): from 16 s (bands at 74 k-points) to 32 s (bands at 320 k-points) on 16 vCPUs (AMD EPYC), summing to 99 s.", "BoltzTraP2, band interpolation and Boltzmann transport (37 atoms, 4 bands, 338 irreducible k-points): 3 s on 4 vCPUs (AMD EPYC).", "Together these used 27 vCPU-minutes."]}}